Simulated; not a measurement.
{"formula": "La2Ga3Al3", "space_group": "Pm", "property": "relaxed structure and formation energy", "method": {"name": "r²SCAN", "program": "dft", "known_error": "On alloys and other crystals with few anions or none in our tests, it missed measured formation enthalpies by 0.05 eV per atom and volumes by 1.5% on average. Its competing phases and elements may have used any of our builds. Put on one zero, their energies agreed within 0.13 meV per atom in nine of ten, but about one magnetic run in fifty ended in another state."}, "notes": ["A learned potential took the relaxation's first steps, and DFT finished it. No distortion of lower symmetry was looked for, except any that an order of spins or orbitals brings, so the crystal may be unstable against one.", "The hull is built from a list of measured and predicted phases of these elements, in the same method. Most of those were relaxed by a learned potential and then loosely by DFT, which in a few left the potential's cell as it was.", "The states at the Fermi level are averaged over about 0.1 eV.", "A label such as La1 counts that element's sites, in the structure's order.", "The formation energy is relative to double hcp La, α-Ga and fcc Al."], "caution": "Some of these results are doubtful; see the notes after them.", "structure": {"cell": {"a": 6.698, "b": 4.516, "c": 6.702, "beta": 119.83}, "sites": [["La", "1a", 0, 0, 0], ["La", "1b", 0.3336, 0.5, 0.6693], ["Ga", "1a", 0.5298, 0, 0.0561], ["Ga", "1a", 0.945, 0, 0.468], ["Ga", "1b", 0.8032, 0.5, 0.6154], ["Al", "1a", 0.5371, 0, 0.4656], ["Al", "1b", 0.3948, 0.5, 0.2022], ["Al", "1b", 0.8023, 0.5, 0.2068]], "relaxed_in": "r²SCAN", "before_relaxation": {"source": "a calculated one from the Open Quantum Materials Database", "space_group": "Pm", "cell": {"a": 6.637, "b": 4.558, "c": 6.667, "beta": 119.45}, "sites": [["La", "1a", 0, 0, 0], ["La", "1b", 0.3326, 0.5, 0.6755], ["Ga", "1a", 0.5285, 0, 0.0564], ["Ga", "1a", 0.9485, 0, 0.4721], ["Ga", "1b", 0.8034, 0.5, 0.6209], ["Al", "1a", 0.5286, 0, 0.4718], ["Al", "1b", 0.3907, 0.5, 0.206], ["Al", "1b", 0.8071, 0.5, 0.2043]]}}, "values": {"formation_energy_eV_per_atom": -0.574, "energy_above_hull_meV_per_atom": 47, "cohesive_energy_eV_per_atom": 3.97, "band_gap_eV": 0.0, "states_at_fermi_level_per_eV_per_atom": 0.3, "unenhanced_sommerfeld_coefficient_mJ_per_K2_per_mol_of_atoms": 0.7, "density_g_per_cm3": 5.36, "volume_Å3_per_atom": 21.98, "magnetic_order": "none", "dimensions_of_bonding": 3, "is_polar": true, "nearest_neighbours_Å": {"Al–Al": 2.71, "Ga–Al": 2.72, "La–Ga": 3.18}, "neighbours": {"La1": "6 Ga at 3.18 to 3.40 Å and 6 Al at 3.22 to 3.39 Å [distorted anticuboctahedron]", "La2": "6 Ga (4 at 3.19, 1 at 3.34 and 1 at 3.39 Å) and 6 Al at 3.27 to 3.40 Å [distorted anticuboctahedron]", "Ga1": "5 Al (1 at 2.72, 2 at 2.76 and 2 at 2.78 Å), 1 Ga at 2.78 Å and 4 La (2 at 3.19, 1 at 3.35 and 1 at 3.38 Å)", "Ga2": "3 Al at 2.72 Å, 3 Ga (1 at 2.78 and 2 at 2.81 Å) and 4 La (2 at 3.19, 1 at 3.33 and 1 at 3.40 Å)", "Ga3": "4 Al (3 at 2.74 and 1 at 2.76 Å), 2 Ga at 2.81 Å and 4 La (2 at 3.18, 1 at 3.34 and 1 at 3.39 Å)", "Al1": "4 Ga (2 at 2.72 and 2 at 2.74 Å), 2 Al at 2.73 Å and 4 La (2 at 3.27, 1 at 3.38 and 1 at 3.39 Å)", "Al2": "3 Al (1 at 2.71 and 2 at 2.73 Å), 3 Ga (1 at 2.76 and 2 at 2.78 Å) and 4 La (2 at 3.22, 1 at 3.35 and 1 at 3.39 Å)", "Al3": "1 Al at 2.71 Å, 5 Ga (2 at 2.72, 1 at 2.74 and 2 at 2.76 Å) and 4 La (2 at 3.26, 1 at 3.36 and 1 at 3.40 Å)"}, "lowest_mixture_of_other_formulas": [{"formula": "LaGa2Al", "space_group": "C2/m", "share_of_atoms": 0.75, "formation_energy_eV_per_atom": -0.667, "structure_is_by_analogy": true}, {"formula": "LaAl3", "space_group": "P6_3/mmc", "share_of_atoms": 0.25, "formation_energy_eV_per_atom": -0.481, "structure_is_from": "the Materials Project"}], "energy_above_that_mixture_meV_per_atom": 47}, "notes_on_the_results": {"notes": ["Another structure of this formula, one from OQMD in space group P-6m2, lies 3 meV per atom below the crystal, which counts as a tie, and has nearly the same volume.", "No moments survive from a start with parallel spins.", "Its electrons could fill whole bands, but these overlap the next by at least 1.20 eV."]}, "run_times": {"relaxation_and_ground_state": ["The learned potential PET-MAD, first guess at the structure, which DFT may not use (8 atoms): 9 s on 4 vCPUs (Intel Xeon).", "r²SCAN single point, 3 runs (8 atoms): from 17 s (168 k-points, light settings) to 43 s (168 k-points, spin-polarised, light settings) on 4 vCPUs (Intel Xeon), summing to 85 s.", "r²SCAN single point (8 atoms, 480 k-points): 10 s on 16 vCPUs (AMD EPYC).", "r²SCAN relaxation, 2 runs (8 atoms): 19 s (252 k-points, 5 steps) and 28 s (480 k-points, 4 steps) on 16 vCPUs (Intel Xeon).", "r²SCAN single point with band energies (8 atoms, 240 k-points, bands at 357 k-points): 9 s on 16 vCPUs (AMD EPYC).", "Together these used 24 vCPU-minutes."]}}